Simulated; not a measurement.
{"formula": "Sc6C2AsSe3", "space_group": "C2/m", "property": "plasma frequency and Fermi velocity", "method": {"name": "r²SCAN", "program": "The DFT code and BoltzTraP2 26.3.1", "known_error": "In our tests on 28 metals, its plasma frequencies missed the measured ones by 13% in the median and were mostly too high, most of all in the magnets Fe and FeSn, at 1.7 and 2.6 times the measured."}, "notes": ["BoltzTraP2 interpolated the bands from 262 irreducible k-points. The sums over the Fermi surface are at 300 K, without spin–orbit coupling. The plasma frequency is Drude's, unscreened. All electrons are taken to have one mean free path λ, which isn't calculated. Correlations that make electrons heavier are left out."], "values": {"plasma_frequency_eV": 2.81, "rms_fermi_velocity_1e5_m_per_s": 5.01, "resistivity_times_mean_free_path_1e-16_ohm_m2": 32.1, "lowest_plasma_frequency_eV": 2.27, "highest_plasma_frequency_eV": 3.28, "resistivity_times_mean_free_path_along_best_axis_1e-16_ohm_m2": 24.8, "resistivity_times_mean_free_path_along_worst_axis_1e-16_ohm_m2": 47.2}, "structure": {"cell": {"a": 16.221, "b": 3.622, "c": 7.508, "beta": 104.86}, "sites": [["Sc", "4i", 0.1711, 0, 0.1296], ["Sc", "4i", 0.1809, 0, 0.5585], ["Sc", "4i", 0.4761, 0, 0.7403], ["C", "4i", 0.3291, 0, 0.6602], ["As", "2a", 0, 0, 0], ["Se", "2c", 0, 0, 0.5], ["Se", "4i", 0.338, 0, 0.1676]], "relaxed_in": "r²SCAN", "starting_structure": "a calculated one from the Alexandria database"}, "ground_state": {"method": "r²SCAN", "program": "dft", "energy_above_hull_meV_per_atom": 22, "magnetic_order": "none"}, "notes_on_the_results": {"notes": ["The plasma frequency is 3.28 eV along b, 2.79 at 22° from the normal to the ab plane and 2.27 along [10−1], with a root mean square of 2.81. On their own k-mesh, these sums have 0.21 states per eV and atom at the Fermi level.", "The resistivity times λ is 24.8 × 10⁻¹⁶ Ω m² along b, 31.4 at 26° from the normal to the ab plane and 47.2 at 4° from [10−1], with a harmonic mean of 32.1."]}, "run_times": {"this_property": ["r²SCAN single point with band energies, 3 runs (12 atoms, 240 k-points): from 11 s (bands at 112 k-points) to 18 s (bands at 320 k-points) on 16 vCPUs (AMD EPYC), summing to 44 s.", "BoltzTraP2, band interpolation and Boltzmann transport, 2 runs (12 atoms, 2 bands): 2 s (112 irreducible k-points) and 2 s (262 irreducible k-points) on 4 vCPUs (AMD EPYC).", "Together these used 12 vCPU-minutes."]}}